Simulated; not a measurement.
{"formula": "MgHgSe2", "space_group": "Cm", "property": "infrared spectrum", "method": {"name": "r²SCAN+rVV10, from the harmonic vibrations at Γ and the Born charges, with the response to a field in r²SCAN", "program": "dft", "known_error": "In our tests of r²SCAN on 200 measured infrared and Raman lines of 41 crystals, half of the frequencies were within 1.6% and nine in ten within 7%, soft ones worst, but no intensity was compared with a measurement."}, "notes": ["By symmetry, the optical modes are 14A′ + 7A″, seen in both Raman and infrared spectra.", "Only a few kinds of bond are examined in naming a mode's motion, so it may also stretch others.", "The lines are at their harmonic, transverse frequencies. Stability away from Γ wasn't calculated. Intensities are areas, averaged over directions and for a mole of the formula as it's written. A relative one has the largest as 100. Brackets give the direction of the field that is absorbed. Only the main shares of the kinetic energy are given.", "The values leave out spin–orbit coupling.", "The remaining notes are on the crystal's structure and ground state.", "Without spin–orbit coupling, a narrow gap in r²SCAN+rVV10 of a compound of Sb, Te, Hg or Tl can be too wide as well as too narrow."], "caution": "Some of these results are doubtful; see the notes after them.", "values": {"infrared_active_lines": 21, "strongest_line_cm-1": 277, "its_intensity_km_per_mol": 238, "total_intensity_km_per_mol": 962, "highest_polar_longitudinal_frequency_cm-1": 315, "lines": [{"frequency_cm-1": 19, "symmetry": "A″ (∥ b)", "relative_intensity": 0, "raman_active": true, "kinetic_energy": "Hg 83%, Se 17%"}, {"frequency_cm-1": 26, "symmetry": "A′ (⊥ b)", "relative_intensity": 0, "raman_active": true, "kinetic_energy": "Hg 71%, Se 26%"}, {"frequency_cm-1": 36, "symmetry": "A″ (∥ b)", "relative_intensity": 4, "raman_active": true, "kinetic_energy": "Se 53%, Hg 30%, Mg 17%"}, {"frequency_cm-1": 47, "symmetry": "A′ (⊥ b)", "relative_intensity": 1, "raman_active": true, "kinetic_energy": "Hg 73%, Se 22%"}, {"frequency_cm-1": 55, "symmetry": "A′ (⊥ b)", "relative_intensity": 7, "raman_active": true, "kinetic_energy": "Se 53%, Hg 29%, Mg 18%"}, {"frequency_cm-1": 58, "symmetry": "A″ (∥ b)", "relative_intensity": 0, "raman_active": true, "kinetic_energy": "Se 75%, Mg 24%"}, {"frequency_cm-1": 107, "symmetry": "A′ (⊥ b)", "relative_intensity": 16, "raman_active": true, "kinetic_energy": "Hg 49%, Se 45%", "motion": "stretches Hg–Se"}, {"frequency_cm-1": 126, "symmetry": "A′ (⊥ b)", "relative_intensity": 5, "raman_active": true, "kinetic_energy": "Se 62%, Hg 31%", "motion": "stretches Hg–Se"}, {"frequency_cm-1": 145, "symmetry": "A″ (∥ b)", "relative_intensity": 47, "raman_active": true, "kinetic_energy": "Se 82%, Hg 17%", "motion": "stretches Hg–Se"}, {"frequency_cm-1": 146, "symmetry": "A′ (⊥ b)", "relative_intensity": 8, "raman_active": true, "kinetic_energy": "Se 80%", "motion": "stretches Hg–Se"}, {"frequency_cm-1": 151, "symmetry": "A′ (⊥ b)", "relative_intensity": 25, "raman_active": true, "kinetic_energy": "Se 85%", "motion": "stretches Hg–Se"}, {"frequency_cm-1": 153, "symmetry": "A″ (∥ b)", "relative_intensity": 0, "raman_active": true, "kinetic_energy": "Se 84%, Hg 16%", "motion": "stretches Hg–Se"}, {"frequency_cm-1": 165, "symmetry": "A′ (⊥ b)", "relative_intensity": 7, "raman_active": true, "kinetic_energy": "Se 93%", "motion": "stretches Hg–Se"}, {"frequency_cm-1": 166, "symmetry": "A′ (⊥ b)", "relative_intensity": 16, "raman_active": true, "kinetic_energy": "Se 93%", "motion": "stretches Hg–Se"}, {"frequency_cm-1": 179, "symmetry": "A′ (⊥ b)", "relative_intensity": 0, "raman_active": true, "kinetic_energy": "Se 94%", "motion": "stretches Hg–Se"}, {"frequency_cm-1": 275, "symmetry": "A′ (⊥ b)", "relative_intensity": 2, "raman_active": true, "kinetic_energy": "Mg 82%, Se 18%", "motion": "stretches Mg–Se"}, {"frequency_cm-1": 277, "symmetry": "A′ (⊥ b)", "relative_intensity": 100, "raman_active": true, "kinetic_energy": "Mg 84%, Se 16%", "motion": "stretches Mg–Se"}, {"frequency_cm-1": 279, "symmetry": "A″ (∥ b)", "relative_intensity": 28, "raman_active": true, "kinetic_energy": "Mg 76%, Se 24%", "motion": "stretches Mg–Se"}, {"frequency_cm-1": 286, "symmetry": "A′ (⊥ b)", "relative_intensity": 83, "raman_active": true, "kinetic_energy": "Mg 79%, Se 20%", "motion": "stretches Mg–Se"}, {"frequency_cm-1": 288, "symmetry": "A″ (∥ b)", "relative_intensity": 48, "raman_active": true, "kinetic_energy": "Mg 76%, Se 24%", "motion": "stretches Mg–Se"}, {"frequency_cm-1": 295, "symmetry": "A′ (⊥ b)", "relative_intensity": 5, "raman_active": true, "kinetic_energy": "Mg 88%", "motion": "stretches Mg–Se"}]}, "structure": {"cell": {"a": 14.17, "b": 4.289, "c": 7.339, "beta": 100.29}, "sites": [["Mg", "2a", 0, 0, 0], ["Mg", "2a", 0.2525, 0, 0.7483], ["Hg", "2a", 0.5027, 0, 0.5032], ["Hg", "2a", 0.75, 0, 0.2372], ["Se", "2a", 0.0693, 0, 0.7], ["Se", "2a", 0.3118, 0, 0.4379], ["Se", "2a", 0.5585, 0, 0.1754], ["Se", "2a", 0.8164, 0, 0.9197]], "relaxed_in": "r²SCAN+rVV10", "starting_structure": "a calculated one from the Alexandria database"}, "ground_state": {"method": "r²SCAN+rVV10", "program": "dft", "energy_above_hull_meV_per_atom": 35, "magnetic_order": "none"}, "notes_on_the_results": {"notes": ["The second strongest line, at 286 cm⁻¹, is 83% as strong as the strongest, so a small error could make them change places.", "The Born charges, as means over directions and each element's atoms, are 1.95 for Mg, 2.64 for Hg and −2.29 for Se.", "The lowest vibration at Γ, at 19 cm⁻¹, is too near zero to tell whether the crystal would distort."]}, "run_times": {"this_property": ["r²SCAN+rVV10 finite-difference Γ-point phonons with their ground state (8 atoms, 120 k-points): 3.6 min on 16 vCPUs (Intel Xeon).", "r²SCAN DFPT permittivity and Born charges with their ground state (8 atoms, 120 k-points, 945-point k-mesh for the density and further k-points of its own for the field's response): 2.2 min on 16 vCPUs (AMD EPYC).", "Together these used 93 vCPU-minutes."]}}